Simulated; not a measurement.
{"formula": "Lu2PoS2", "space_group": "Immm", "property": "electric field gradients and quadrupole couplings", "method": {"name": "r²SCAN+rVV10", "program": "dft", "known_error": "In our tests on 74 crystals, 83 quadrupole couplings of various elements lay typically 10% from the measured ones, and within 25% four times in five, though small ones can be far off."}, "notes": ["The gradients are for atoms at rest. Vzz is the tensor's principal value of largest size. A coupling is the size of eQVzz/h, for the isotope's tabulated quadrupole moment Q (Stone, IAEA, INDC(NDS)-0833, 2021).", "Spin–orbit coupling is left out, which can move the gradients at and beside Lu and Po. In our tests it moved some heavy elements' by next to nothing, and Bi's in Bi₂Se₃ by over half.", "We haven't compared a gradient at Po with measurement, so the known error doesn't cover it.", "The remaining notes are on the crystal's structure and ground state.", "Nearly all the compounds of Po from which the hull is built are copies of like elements' compounds, so a missing competing phase is likelier than usual.", "Without spin–orbit coupling, the gap in r²SCAN+rVV10 of a compound of Pb, Bi or Po can be far wider than the real one, as it is in PbTe and Bi₂Te₃.", "With spin–orbit coupling a gap in r²SCAN+rVV10 is usually too narrow, so it needn't be nearer the real one than the gap without."], "values": {"sites": {"Lu": {"Vzz_1e21_V_per_m2": 5.83, "asymmetry": 0.75, "isotope": "175Lu", "quadrupole_coupling_size_MHz": 492, "highest_NQR_line_MHz": 99.1}, "Po": {"Vzz_1e21_V_per_m2": -13.9, "asymmetry": 0.14}, "S": {"Vzz_1e21_V_per_m2": -0.49, "asymmetry": 0.22, "Vzz_axis": "along c", "isotope": "33S", "quadrupole_coupling_size_MHz": 0.825, "highest_NQR_line_MHz": 0.416}}}, "structure": {"cell": {"a": 4.111, "b": 5.235, "c": 13.282}, "sites": [["Lu", "4i", 0, 0, 0.1706], ["Po", "2b", 0, 0.5, 0.5], ["S", "4j", 0.5, 0, 0.2988]], "relaxed_in": "r²SCAN+rVV10", "starting_structure": "a guess, made by putting other elements into another crystal's structure, with its cell estimated from like compounds, by learned potentials and a fit to DFT's volumes"}, "ground_state": {"method": "r²SCAN+rVV10", "program": "dft", "energy_above_hull_meV_per_atom": 21, "magnetic_order": "none"}, "notes_on_the_results": {"notes": ["By Löwdin's projections, S's p orbital along the axis of Vzz holds 1.60 electrons, and the two across it 1.58 each on average. These counts move charge from anions to cations, so they compare only between sites with like neighbours, and to about 0.03 electron. In our tests an imbalance of under 0.2 electron followed the gradient poorly."]}, "run_times": {"this_property": ["r²SCAN+rVV10 single point with electric field gradients (5 atoms, 288 k-points): 22 s on 4 vCPUs (Intel Xeon).", "r²SCAN+rVV10 single point (5 atoms, 288 k-points): 31 s on 4 vCPUs (Intel Xeon).", "Together these used 3.5 vCPU-minutes."]}}